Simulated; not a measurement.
{"formula": "BaGeRuO5", "space_group": "C2/c", "property": "Mössbauer parameters", "of": {"nucleus": "99Ru"}, "method": {"name": "r²SCAN", "program": "dft", "known_error": "In our tests its isomer shifts missed 11 measured ones by 0.06 mm/s on average, of a range of 1.9."}, "notes": ["The parameters are for atoms at rest. Velocities are for the γ ray of 89.4 keV. The coupling is eQVzz, for the excited level's tabulated quadrupole moment Q of +231 mb (Stone, IAEA, INDC(NDS)-0833, 2021).", "The hyperfine field rests on the calculated magnetic order, leaves out its orbital and dipolar parts, which can be as large, and isn't given as a value. In our tests on two oxides, with parallel spins, it was 0.9 and 2.9 times the measured one.", "The isomer shift is against Ru metal, from the density at the nucleus by a straight line that is fitted to the measured shifts of 11 sites. Four of those are complex ions, which we calculated in salts of our own choice. We haven't compared this nucleus's calculated couplings with measured ones.", "The gradients are those of the magnetic state, whose order, uneven filling of the orbitals or slight distortion can give a site a gradient or an asymmetry that the structure's symmetry forbids.", "The gradient at Ru depends on how its open d shell is filled, which spin–orbit coupling, left out here, can change. In our tests on four salts of Fe with nearly degenerate d orbitals, the splittings were mostly 1.6 to 3 times too large.", "Where the asymmetry is near 1, the signs and Vzz's axis say little.", "The remaining notes are on the crystal's structure and ground state.", "r²SCAN can choose the wrong magnetic order, or give one to a crystal that really has none."], "caution": "The crystal's structure or ground state is in some doubt; see the notes after the results.", "values": {"sites": {"Ru": {"isomer_shift_mm_per_s": -0.34, "quadrupole_coupling_mm_per_s": 0.35, "Vzz_1e21_V_per_m2": 4.49, "asymmetry": 0.93, "Vzz_axis": "at 39° to its shortest bond (to O)", "contact_hyperfine_field_T": null}}}, "structure": {"cell": {"a": 6.975, "b": 9.457, "c": 7.263, "beta": 113.86}, "sites": [["Ba", "4e", 0, 0.34, 0.25], ["Ge", "4e", 0, 0.6963, 0.25], ["Ru", "4a", 0, 0, 0], ["O", "4e", 0, 0.0458, 0.25], ["O", "8f", 0.0963, 0.2016, 0.6036], ["O", "8f", 0.1939, 0.4188, 0.916]], "relaxed_in": "r²SCAN", "starting_structure": "a calculated one from the Alexandria database"}, "ground_state": {"method": "r²SCAN", "program": "dft", "energy_above_hull_meV_per_atom": 56, "magnetic_order": "antiferromagnetic"}, "notes_on_the_results": {"notes": ["At Ru the calculation gives a contact hyperfine field of size 27.4 T.", "By Löwdin's projections, Ru's d orbitals hold 6.21 electrons, and dxy + dx²−y² − (dxz + dyz)/2 − dz² is +0.29, with z along the axis of Vzz. These counts move charge from anions to cations, so they compare only between sites with like neighbours, and to about 0.03 electron. A positive imbalance makes Vzz more positive, but uneven p orbitals, which aren't counted, often outweigh it.", "The remaining notes are on the crystal's structure and ground state.", "Without a U, the gap in r²SCAN of a compound with moments on an open d shell can be several times too narrow.", "The ground state leaves out spin–orbit coupling, which is strong on Ru, and can change or remove the moments, and with them the order and any gap."]}, "run_times": {"this_property": ["r²SCAN single point with electric field gradients (32 atoms, 90 k-points, spin-polarised): 49 s on 16 vCPUs (AMD EPYC).", "r²SCAN single point (32 atoms, 90 k-points, spin-polarised): 53 s on 16 vCPUs (AMD EPYC).", "Together these used 27 vCPU-minutes."]}}